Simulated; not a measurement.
{"formula": "Y2Sc3", "space_group": "I4/mmm", "property": "plasma frequency and Fermi velocity", "method": {"name": "r²SCAN", "program": "The DFT code and BoltzTraP2 26.3.1", "known_error": "In our tests on 28 metals, its plasma frequencies missed the measured ones by 13% in the median and were mostly too high, most of all in the magnets Fe and FeSn, at 1.7 and 2.6 times the measured."}, "notes": ["BoltzTraP2 interpolated the bands from 157 irreducible k-points. The sums over the Fermi surface are at 300 K, without spin–orbit coupling. The plasma frequency is Drude's, unscreened. All electrons are taken to have one mean free path λ, which isn't calculated. Correlations that make electrons heavier are left out.", "These are the figures of the magnetic order that is given, and can change much with that order.", "The remaining notes are on the crystal's structure and ground state.", "r²SCAN can give a metal moments that are too large, or that the real one lacks, and can choose the wrong order."], "caution": "The crystal's structure or ground state is in some doubt; see the notes after the results.", "values": {"plasma_frequency_eV": 2.02, "rms_fermi_velocity_1e5_m_per_s": 2.3, "resistivity_times_mean_free_path_1e-16_ohm_m2": 32.8, "lowest_plasma_frequency_eV": 1.47, "highest_plasma_frequency_eV": 2.25, "resistivity_times_mean_free_path_along_best_axis_1e-16_ohm_m2": 26.9, "resistivity_times_mean_free_path_along_worst_axis_1e-16_ohm_m2": 58.4}, "structure": {"cell": {"a": 3.519, "c": 23.17}, "sites": [["Y", "4e", 0, 0, 0.1901], ["Sc", "2a", 0, 0, 0], ["Sc", "4e", 0, 0, 0.4123]], "relaxed_in": "r²SCAN", "starting_structure": "a calculated one from the Alexandria database"}, "ground_state": {"method": "r²SCAN", "program": "dft", "energy_above_hull_meV_per_atom": 79, "magnetic_order": "antiferromagnetic"}, "notes_on_the_results": {"notes": ["The plasma frequency is 2.25 eV in the ab plane and 1.47 along c, with a root mean square of 2.02. On their own k-mesh, these sums have 0.85 states per eV and atom at the Fermi level.", "The resistivity times λ is 26.9 × 10⁻¹⁶ Ω m² in the ab plane and 58.4 along c, with a harmonic mean of 32.8.", "The remaining notes are on the crystal's structure and ground state.", "Against the structure on which the magnetic orders were first compared, the lowest one's relaxation strains the crystal by up to 1.8% and shifts atoms by up to 0.14 Å."]}, "run_times": {"this_property": ["r²SCAN single point with band energies (5 atoms, 784 k-points, bands at 63 k-points, spin-polarised): 52 s on 4 vCPUs (AMD EPYC).", "r²SCAN single point with band energies, 2 runs (5 atoms, 784 k-points, spin-polarised): 19 s (bands at 157 k-points) and 37 s (bands at 320 k-points) on 16 vCPUs (AMD EPYC).", "BoltzTraP2, band interpolation and Boltzmann transport, 2 runs (5 atoms, 12 bands): 4 s (63 irreducible k-points) and 5 s (157 irreducible k-points) on 4 vCPUs (AMD EPYC).", "Together these used 19 vCPU-minutes."]}}